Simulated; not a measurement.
{"formula": "Cu2NiTeO6", "space_group": "I2_12_12_1", "property": "effective masses", "method": {"name": "r²SCAN+U without spin–orbit coupling or phonons, as the bare bands' conductivity masses, averaged over each edge's carriers at 300 K", "program": "The DFT code and BoltzTraP2 26.3.1"}, "notes": ["A carrier's mass is the harmonic mean over directions.", "The distance to the next band is the least at one k-point, among the states within 0.1 eV of the edge.", "A density-of-states mass is that of one band with both spins which would hold as many carriers.", "The moments are held in their order, which a real crystal may have lost at 300 K. Another order, even of nearly the same energy, can halve or double a heavy mass.", "These masses can depend strongly on the U, and with the same U two codes differed by a quarter in one of our tests. Real carriers in such a crystal may hop as small polarons, which are left out.", "Coordinates of k are in the reciprocal axes of the conventional cell.", "The remaining notes are on the crystal's structure and ground state.", "r²SCAN binds monovalent Cu in oxides too weakly against divalent Cu and the metal, by about 0.1 eV for each Cu atom in our test against measurement. So it makes Cu₂O unstable against CuO and Cu, though the real one is stable.", "r²SCAN+U can choose the wrong magnetic order, or give one to a crystal that really has none."], "caution": "Some of these results are doubtful; see the notes after them.", "values": {"electron_mass_mₑ": 6.1, "electron_masses_by_direction_mₑ": {"along a": 5.9, "along c": 6.2, "along b": 6.2}, "electron_density_of_states_mass_mₑ": 4.0, "effective_density_of_conduction_states_at_300_K_per_cm3": 2e+20, "conduction_bottom_at": "Γ", "distance_to_the_next_conduction_band_of_its_spin_eV": 0.06, "distance_to_the_conduction_bottom_of_the_other_spin_eV": 0.07, "hole_mass_mₑ": 8.0, "hole_masses_by_direction_mₑ": {"along c": 5.1, "along b": 10, "along a": 12}, "hole_density_of_states_mass_mₑ": 5.1, "effective_density_of_valence_states_at_300_K_per_cm3": 2.9e+20, "valence_top_at": "zone-boundary point k = (0, 0, 1)", "distance_to_the_next_valence_band_of_its_spin_eV": 0.0, "distance_to_the_valence_top_of_the_other_spin_eV": 0.08}, "structure": {"cell": {"a": 9.518, "b": 9.535, "c": 9.596}, "sites": [["Cu", "4a", 0.0294, 0, 0.25], ["Cu", "4b", 0.25, 0.4711, 0], ["Cu", "4c", 0, 0.25, 0.0274], ["Cu", "4c", 0, 0.25, 0.5298], ["Ni", "4a", 0.539, 0, 0.25], ["Ni", "4b", 0.25, 0.959, 0], ["Te", "8d", 0.2477, 0.2492, 0.2508], ["O", "8d", 0.103, 0.368, 0.1688], ["O", "8d", 0.1077, 0.1287, 0.6659], ["O", "8d", 0.1255, 0.3318, 0.8901], ["O", "8d", 0.1275, 0.1761, 0.3945], ["O", "8d", 0.1746, 0.1031, 0.1333], ["O", "8d", 0.1785, 0.3959, 0.6316]], "relaxed_in": "r²SCAN+U (U = 2.4 eV on Ni)", "starting_structure": "a calculated one from the Materials Project"}, "ground_state": {"method": "r²SCAN+U", "program": "dft", "energy_above_hull_meV_per_atom": 21, "magnetic_order": "ferrimagnetic"}, "notes_on_the_results": {"notes": ["HSE06 puts the valence top near k = (0, 0.67, 0), so the holes' masses may differ from these.", "The gap of these bands, 0.97 eV, is well under HSE06's, 3.04, but HSE06 can overstate the gaps of such compounds, so either may be the nearer.", "The remaining notes are on the crystal's structure and ground state.", "The crystal has moments on Cu, which has no U, and in our tests on such compounds the gap in r²SCAN+U was typically a third of HSE06's."], "on_the_method": {"known_error": "We have no test on magnets or on bands as narrow as its electrons' and holes', whose masses depend strongly on the functional and the U, and whose real carriers often hop as small polarons."}}, "run_times": {"this_property": ["r²SCAN+U single point with band energies, 7 runs (40 atoms, 96 k-points, spin-polarised): from 54 s (bands at 25 k-points) to 5.7 min (bands at 160 k-points) on 16 vCPUs (AMD EPYC), summing to 22 min.", "BoltzTraP2, band interpolation and Boltzmann transport (40 atoms, 18 bands, 164 irreducible k-points): 6 s on 4 vCPUs (AMD EPYC).", "Together these used 6.0 vCPU-hours."]}}